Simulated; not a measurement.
{"formula": "La2TiVN5", "space_group": "Cmc2_1", "property": "electric field gradients and quadrupole couplings", "method": {"name": "r²SCAN", "program": "dft", "known_error": "In our tests on 74 crystals, 83 quadrupole couplings of various elements lay typically 10% from the measured ones, and within 25% four times in five, though small ones can be far off."}, "notes": ["The gradients are for atoms at rest. Vzz is the tensor's principal value of largest size. A coupling is the size of eQVzz/h, for the isotope's tabulated quadrupole moment Q (Stone, IAEA, INDC(NDS)-0833, 2021). A site's number counts its element's sites in the structure's order."], "caution": "Some of these results are doubtful; see the notes after them.", "structure": {"cell": {"a": 3.32, "b": 14.193, "c": 10.419}, "sites": [["La", "4a", 0, 0.1173, 0], ["La", "4a", 0, 0.1345, 0.358], ["Ti", "4a", 0, 0.21, 0.6479], ["V", "4a", 0, 0.4431, 0.2375], ["N", "4a", 0, 0.0399, 0.6583], ["N", "4a", 0, 0.2924, 0.0272], ["N", "4a", 0, 0.3231, 0.2909], ["N", "4a", 0, 0.3386, 0.6711], ["N", "4a", 0, 0.4979, 0.8839]], "relaxed_in": "r²SCAN", "starting_structure": "a calculated one from the Alexandria database"}, "values": {"sites": {"La1": {"Vzz_1e21_V_per_m2": -18.8, "asymmetry": 0.81, "isotope": "139La", "quadrupole_coupling_size_MHz": 93.7, "highest_NQR_line_MHz": 18.7}, "La2": {"Vzz_1e21_V_per_m2": 1.45, "asymmetry": 0.11, "isotope": "139La", "quadrupole_coupling_size_MHz": 7.23, "highest_NQR_line_MHz": 1.55}, "Ti": {"Vzz_1e21_V_per_m2": 4.42, "asymmetry": 0.8, "isotope": "49Ti", "quadrupole_coupling_size_MHz": 26.4, "highest_NQR_line_MHz": 5.28}, "V": {"Vzz_1e21_V_per_m2": -4.28, "asymmetry": 0.8, "Vzz_axis": "along a", "isotope": "51V", "quadrupole_coupling_size_MHz": 5.38, "highest_NQR_line_MHz": 1.07}, "N1": {"Vzz_1e21_V_per_m2": 1.84, "asymmetry": 0.59, "isotope": "14N", "quadrupole_coupling_size_MHz": 0.91, "highest_NQR_line_MHz": 0.816}, "N2": {"Vzz_1e21_V_per_m2": -0.94, "asymmetry": 0.42, "isotope": "14N", "quadrupole_coupling_size_MHz": 0.465, "highest_NQR_line_MHz": 0.397}, "N3": {"Vzz_1e21_V_per_m2": 1.64, "asymmetry": 0.9, "isotope": "14N", "quadrupole_coupling_size_MHz": 0.811, "highest_NQR_line_MHz": 0.791}, "N4": {"Vzz_1e21_V_per_m2": -1.9, "asymmetry": 0.78, "isotope": "14N", "quadrupole_coupling_size_MHz": 0.941, "highest_NQR_line_MHz": 0.889}, "N5": {"Vzz_1e21_V_per_m2": -1.14, "asymmetry": 0.13, "isotope": "14N", "quadrupole_coupling_size_MHz": 0.562, "highest_NQR_line_MHz": 0.44}}}, "ground_state": {"method": "r²SCAN", "program": "dft", "energy_above_hull_meV_per_atom": 27, "magnetic_order": "none"}, "notes_on_the_results": {"notes": ["By Löwdin's projections, V's d orbitals hold 3.51 electrons, and dxy + dx²−y² − (dxz + dyz)/2 − dz² is +0.02, with z along the axis of Vzz. These counts move charge from anions to cations, so they compare only between sites with like neighbours, and to about 0.03 electron. A positive imbalance makes Vzz more positive, but uneven p orbitals, which aren't counted, often outweigh it.", "Where the asymmetry is near 1, Vzz's sign and axis say little.", "The remaining notes are on the crystal's structure and ground state.", "At its size, the gap in r²SCAN is typically 20 to 40% too narrow, by our tests, and can be under half the real one."]}, "run_times": {"this_property": ["r²SCAN single point with electric field gradients (18 atoms, 180 k-points): 44 s on 4 vCPUs (AMD EPYC).", "r²SCAN single point (18 atoms, 180 k-points): 56 s on 4 vCPUs (AMD EPYC).", "Together these used 6.7 vCPU-minutes."]}}